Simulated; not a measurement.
{"formula": "Sr2U2O7", "space_group": "Imma", "property": "relaxed structure and formation energy", "method": {"name": "r²SCAN+U (U = 1 eV on uranium)", "program": "dft", "known_error": "On oxides and halides of Ce and uranium in our tests, it missed measured formation enthalpies by 0.04 eV per atom on average."}, "notes": ["A learned potential took the relaxation's first steps, and DFT finished it. No distortion of lower symmetry was looked for, except any that an order of spins or orbitals brings, so the crystal may be unstable against one.", "The values with spin–orbit coupling rest on a further run, with no atom moved and the spins started along c. All the others leave it out.", "The hull is built from a list of measured and predicted phases of these elements, in the same method. Most of those were relaxed by a learned potential and then loosely by DFT, which in a few left the potential's cell as it was.", "The energies of the metals with a U, and of O₂, F₂ and Cl₂, each have a shift that is fitted to measured formation enthalpies.", "A label such as Sr1 counts that element's sites, in the structure's order.", "The moments on uranium are the spins alone, without the orbital moment, which opposes the spin and is usually as large or larger. The real moments on uranium, and their order, may be quite different, or they may vanish.", "Uranium has no stable isotope, so this crystal is radioactive.", "The formation energy isn't corrected for spin–orbit coupling.", "In our tests on UO₂, CeO₂ and CeF₃, the gap in r²SCAN+U was about 1 to 3 eV too narrow (against the measured gaps in Chen and Kaltsoyannis, J. Phys. Chem. C 126, 11426, 2022; Lukens et al., Chemical Science, 2023; and Itoh et al., Journal of Luminescence, 2009).", "With spin–orbit coupling a gap in r²SCAN+U is usually too narrow, so it needn't be nearer the real one than the gap without.", "r²SCAN+U can choose the wrong magnetic order, or give one to a crystal that really has none."], "caution": "Some of these results are doubtful; see the notes after them.", "structure": {"cell": {"a": 8.036, "b": 11.119, "c": 7.95}, "sites": [["Sr", "4a", 0, 0, 0], ["Sr", "4c", 0.25, 0.25, 0.25], ["U", "4b", 0, 0, 0.5], ["U", "4d", 0.25, 0.25, 0.75], ["O", "4e", 0, 0.25, 0.8367], ["O", "8h", 0, 0.0954, 0.2737], ["O", "16j", 0.2125, 0.1187, 0.5573]], "relaxed_in": "r²SCAN+U (U = 1 eV on uranium)", "before_relaxation": {"source": "a guess, made by putting other elements into another crystal's structure, and relaxing or resizing it with learned potentials", "space_group": "Imma", "cell": {"a": 8.003, "b": 11.073, "c": 7.985}, "sites": [["Sr", "4a", 0, 0, 0], ["Sr", "4c", 0.25, 0.25, 0.25], ["U", "4b", 0, 0, 0.5], ["U", "4d", 0.25, 0.25, 0.75], ["O", "4e", 0, 0.25, 0.8383], ["O", "8h", 0, 0.0949, 0.2742], ["O", "16j", 0.2118, 0.1191, 0.5578]]}}, "values": {"formation_energy_eV_per_atom": -3.531, "energy_above_hull_meV_per_atom": 3, "band_gap_eV": 2.23, "gap_is_direct": true, "least_direct_gap_eV": 2.23, "density_g_per_cm3": 7.14, "volume_Å3_per_atom": 16.14, "magnetic_order": "antiferromagnetic", "kind_of_order_is_decided_in_this_method": false, "net_moment_μB_per_formula_unit": 0.0, "band_gap_with_spin_orbit_eV": 1.9, "dimensions_of_bonding": 3, "is_polar": false, "nearest_neighbours_Å": {"U–O": 2.09, "Sr–O": 2.42}, "neighbours": {"Sr1": "8 O (2 at 2.42, 4 at 2.70 and 2 at 3.07 Å) [SrO₈ hexagonal bipyramid]", "Sr2": "8 O (4 at 2.65 and 4 at 2.86 Å) [distorted SrO₈ cube]", "U1": "6 O (2 at 2.09 and 4 at 2.21 Å) [UO₆ octahedron, angles 79 to 101°]", "U2": "6 O (2 at 2.12 and 4 at 2.14 Å) [UO₆ octahedron, angles 84 to 96°]", "O1": "2 U at 2.12 Å (142° apart) and 2 Sr at 3.07 Å", "O2": "1 U at 2.09 Å and 3 Sr (1 at 2.42 and 2 at 2.65 Å)", "O3": "2 U at 2.14 and 2.21 Å (132° apart) and 2 Sr at 2.70 and 2.86 Å"}, "shortest_distances_of_other_pairs_Å": {"Sr–Sr": 3.96, "Sr–U": 3.96, "U–U": 3.96}, "lowest_mixture_of_other_formulas": [{"formula": "Sr5U5O18", "space_group": "P-1", "share_of_atoms": 0.727, "formation_energy_eV_per_atom": -3.539, "structure_is_from": "the Materials Project"}, {"formula": "Sr4U2O9", "space_group": "P2_1/c", "share_of_atoms": 0.195, "formation_energy_eV_per_atom": -3.45, "structure_is_from": "the Materials Project"}, {"formula": "UO2", "space_group": "Cmce", "share_of_atoms": 0.078, "formation_energy_eV_per_atom": -3.696, "structure_is_from": "our own calculations"}], "energy_above_that_mixture_meV_per_atom": 3}, "notes_on_the_results": {"notes": ["Through its 8 O, Sr1 shares edges with 4 Sr and 6 U, and corners with 2 Sr and 2 U. Through its 8 O, Sr2 shares edges with 6 Sr and 6 U. Through its 6 O, U1 shares edges with 6 Sr, and corners with 2 Sr and 4 U (U–O–U 132°). Through its 6 O, U2 shares edges with 6 Sr, and corners with 6 U (U–O–U 132 to 142°).", "The formation energy is relative to fcc Sr (ferromagnetic in r²SCAN, unlike the real metal; the moments lower that metal by about 8 meV per Sr atom), uranium's fitted energy and O₂'s fitted energy.", "Learned potentials relaxed some other structures of this formula and put them higher, and DFT didn't calculate them, so one may still be lower. The nearest is in space group Pm, and is estimated to lie about 30 meV per atom higher.", "The relaxed crystal is itself among the listed phases, one built by analogy with a form of Ba₂U₂O₇.", "The magnetic order is undecided, since the lowest states are too close to rank with confidence.", "Occupations of the f shells' natural orbitals, out of 1 for each spin, with U = 1 eV on uranium: U1, majority 0.99, 0.29, 0.20, 0.18, 0.09 × 2, 0.06 and minority 0.22, 0.16, 0.14, 0.08 × 2, 0.06, 0.00; U2, majority 0.99, 0.24, 0.23, 0.22, 0.08 × 2, 0.07 and minority 0.18 × 2, 0.16, 0.08 × 2, 0.07, 0.00. These 5f orbitals are found without spin–orbit coupling, which would mix them, so the real states are combinations of them.", "The electrons with a U may settle in several states, and this is the lowest that a search found in this cell.", "The band gap is direct, at the zone-boundary point k = (0, 0.5, 0.5). The valence bands are as high at Γ, to within 0.01 eV. Here k is in the reciprocal axes of the conventional cell."]}, "run_times": {"relaxation_and_ground_state": ["The learned potential PET-OMat, first guess at the structure, which DFT may not use (22 atoms): 10 s on 4 vCPUs (Intel Xeon).", "r²SCAN+U single point, 15 runs: from 38 s (22 atoms, 16 k-points, light settings) to 4.3 min (44 atoms, 8 k-points, spin-polarised, light settings) on 4 vCPUs (Intel Xeon), summing to 29 min.", "r²SCAN+U single point, 6 runs: from 23 s (22 atoms, 16 k-points, light settings) to 2.7 min (22 atoms, 5×5×5 k-mesh, spin-polarised) on 16 vCPUs (Intel Xeon), summing to 9.0 min.", "r²SCAN+U search for the lowest filling of the orbitals, 2 runs (22 atoms, 2×2×2 k-mesh, spin-polarised, light settings): 1.8 to 6.7 min each on 4 vCPUs (Intel Xeon).", "r²SCAN+U relaxation (22 atoms, 3×3×3 k-mesh, spin-polarised, 6 steps): 1.9 min on 16 vCPUs (Intel Xeon).", "r²SCAN+U single point with band energies, 3 runs (22 atoms, spin-polarised): from 47 s (16 k-points, bands at 13 k-points) to 3.1 min (5×5×5 k-mesh, bands at 123 k-points) on 16 vCPUs (Intel Xeon), summing to 5.8 min.", "r²SCAN+U+SOC single point with band energies, 2 runs (22 atoms, 16 k-points): 5.0 min (bands at 13 k-points) and 32 min (with a search for the band edges over many further k-points) on 16 vCPUs (Intel Xeon).", "Together these used 17 vCPU-hours."]}}